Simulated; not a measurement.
{"formula": "C8H16CuN4O2", "space_group": "P-1", "property": "magnetic ground state among collinear orders", "method": {"name": "r²SCAN+rVV10", "program": "dft", "known_error": "On insulators without a U in our tests, it told rightly whether a magnet has a net moment or is an antiferromagnet in 124 of 135, missed measured ordered moments by 0.4 μB on average, and gave an order to 9 of 22 that really have none. Its competing phases and elements may have used any of our builds. Put on one zero, their energies agreed within 0.13 meV per atom in nine of ten, but about one magnetic run in fifty ended in another state."}, "notes": ["The moments are spins alone, and a site's is that within a sphere whose radius is about 0.4 of its atom's shortest bond.", "A label such as N2 counts that element's sites, in the structure's order.", "Without a U, the gap in r²SCAN+rVV10 of a compound with moments on an open d shell can be several times too narrow."], "caution": "Some of these results are doubtful; see the notes after them.", "values": {"magnetic_order": "antiferromagnetic", "kind_of_order_is_decided_in_this_method": false, "net_moment_μB_per_formula_unit": 0.0, "site_moments_μB": {"N2": [0.08, -0.08], "N4": [0.07, -0.07], "Cu": [0.61, -0.61]}, "list_of_orders": [{"order": "the ground state's order (spins opposed in all of the Cu–Cu pairs at 4.63 Å, all at 5.35 Å, all at 7.16 Å and 1/3 at 7.40 Å)", "energy_meV_per_magnetic_atom": -0.3}, {"order": "spins opposed in none of the Cu–Cu pairs at 4.63 Å, none at 5.35 Å, none at 7.16 Å and all at 7.40 Å", "energy_meV_per_magnetic_atom": -0.3}, {"order": "spins opposed in none of the Cu–Cu pairs at 4.63 Å, all at 5.35 Å, all at 7.16 Å and 2/3 at 7.40 Å", "energy_meV_per_magnetic_atom": -0.2}, {"order": "spins opposed in all of the Cu–Cu pairs at 4.63 Å, none at 5.35 Å, none at 7.16 Å and none at 7.40 Å", "energy_meV_per_magnetic_atom": -0.2}, {"order": "parallel spins", "energy_meV_per_magnetic_atom": 0}]}, "structure": {"cell": {"a": 7.397, "b": 8.599, "c": 9.155, "alpha": 77.79, "beta": 70.12, "gamma": 78.21}, "sites": [["N", "2i", 0.1348, 0.4425, 0.1333], ["N", "2i", 0.1359, 0.1792, 0.6504], ["N", "2i", 0.2263, 0.4883, 0.6296], ["N", "2i", 0.2477, 0.7231, 0.1755], ["H", "2i", 0.0177, 0.0117, 0.8434], ["H", "2i", 0.028, 0.2702, 0.4566], ["H", "2i", 0.0451, 0.9563, 0.6625], ["H", "2i", 0.1946, 0.8683, 0.9735], ["H", "2i", 0.2261, 0.1092, 0.4256], ["H", "2i", 0.2236, 0.8208, 0.3733], ["H", "2i", 0.2653, 0.3056, 0.4287], ["H", "2i", 0.3055, 0.9496, 0.1937], ["H", "2i", 0.3132, 0.6719, 0.9475], ["H", "2i", 0.3095, 0.1001, 0.7992], ["H", "2i", 0.3655, 0.566, 0.3412], ["H", "2i", 0.3844, 0.0031, 0.6297], ["H", "2i", 0.4242, 0.2054, 0.6111], ["H", "2i", 0.445, 0.8172, 0.9624], ["H", "2i", 0.4348, 0.5055, 0.1536], ["H", "2i", 0.5387, 0.6641, 0.1789], ["Cu", "2i", 0.0028, 0.382, 0.7513], ["C", "2i", 0.0027, 0.0584, 0.7272], ["C", "2i", 0.1226, 0.3427, 0.0665], ["C", "2i", 0.1644, 0.2183, 0.48], ["C", "2i", 0.2036, 0.8635, 0.2579], ["C", "2i", 0.2767, 0.608, 0.6398], ["C", "2i", 0.3037, 0.7737, 0.004], ["C", "2i", 0.3266, 0.1175, 0.6744], ["C", "2i", 0.4073, 0.6075, 0.2148], ["O", "2i", 0.1204, 0.24, 0.996], ["O", "2i", 0.3324, 0.7279, 0.6432]], "relaxed_in": "r²SCAN+rVV10", "starting_structure": "a measured one from the Crystallography Open Database"}, "ground_state": {"method": "r²SCAN+rVV10", "program": "dft", "energy_above_hull_meV_per_atom": 179}, "notes_on_the_results": {"notes": ["By their coarse meshes of k-points, the list's energies can be several meV off.", "The lowest orders that were compared lie within 1 meV per magnetic atom of each other, so in this method the crystal would order only below about 10 K, if at all, unless other pairs of spins couple more strongly.", "Its volume ends 10% smaller than in the measured structure from which it began. The calculation leaves out thermal and zero-point expansion.", "The magnetic order is undecided, since the lowest states are too close to rank with confidence. One of them has a net moment of 1.0 μB per formula unit, and the values are for another. Spins are opposed in all of the Cu–Cu pairs at 4.63 Å and in all at 5.35 Å. The spins form alternating (001) layers, 4.3 Å apart.", "This is the lowest state found from 17 collinear starts. The list's distances and energies, per Cu, are from rougher runs with fewer k-points, on the structure relaxed from parallel spins. With the full k-points, and relaxed only where that promised a gain, this state lies 0.3 meV per Cu below parallel spins. Relaxing this order promised next to no gain, so its structure is the one to which the parallel start relaxed. The gap depends on the order: in r²SCAN+rVV10 and on the same k-points, another state, with a net moment of 1.0 μB per formula unit, has a gap that is 0.09 eV narrower. The list leaves out further states, from −0.2 up."]}}